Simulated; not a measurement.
{"formula": "Ba2PdSi", "space_group": "Amm2", "property": "Bader charges", "method": {"name": "r²SCAN, with Bader's analysis of the density", "program": "our DFT code", "known_error": "In our tests on over 100 crystals, our DFT code's and VASP's mean charges of an element differed by 0.01 e in the median, and by about 0.3 e at most, in perchlorates, where our DFT code's match a calculation with all the electrons."}, "notes": ["Sites are numbered by element in the order of the structure's list, and are given only where an element's atoms differ by 0.05 e or more.", "A Bader charge is not an oxidation state: in a salt it's usually smaller, and in an alloy it also counts how the atoms share the space.", "Our own script averages the atoms' charges, and gives any maximum of the density on a bond between two like atoms of a non-metal or metalloid to those atoms.", "Electrons between the atoms, as in an electride, count as an atom's unless the density has a maximum there."], "caution": "The crystal's structure or ground state is in some doubt; see the notes after the results.", "values": {"mean_charges_e": {"Ba": 1.13, "Pd": -1.3, "Si": -0.96}, "charges_of_unlike_sites_e": {"Ba1": 1.16, "Ba2": 1.1}, "mean_basin_volumes_Å3": {"Ba": 31.4, "Pd": 32.7, "Si": 32.0}}, "structure": {"cell": {"a": 4.602, "b": 5.122, "c": 10.825}, "sites": [["Ba", "2a", 0, 0, 0], ["Ba", "2b", 0.5, 0, 0.299], ["Pd", "2a", 0, 0, 0.6872], ["Si", "2b", 0.5, 0, 0.6127]], "relaxed_in": "r²SCAN", "starting_structure": "a calculated one from the Open Quantum Materials Database"}, "ground_state": {"method": "r²SCAN", "program": "our DFT code", "energy_above_hull_meV_per_atom": 48, "magnetic_order": "none"}, "notes_on_the_results": {"notes": ["The remaining notes are on the crystal's structure and ground state.", "Another structure of this formula, one from Alexandria in space group R3m, lies 23 meV per atom below the crystal."]}, "run_times": {"this_property": ["Our DFT code, r²SCAN single point with Bader charges (4 atoms, 1,760 k-points): 66 s on 4 vCPUs (Intel Xeon)."]}}